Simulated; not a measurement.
{"formula": "Rb2ZnSbH", "space_group": "P2_1/m", "property": "electric field gradients and quadrupole couplings", "method": {"name": "r²SCAN+rVV10", "program": "dft", "known_error": "In our tests on 74 crystals, 83 quadrupole couplings of various elements lay typically 10% from the measured ones, and within 25% four times in five, though small ones can be far off."}, "notes": ["The gradients are for atoms at rest. Vzz is the tensor's principal value of largest size. A coupling is the size of eQVzz/h, for the isotope's tabulated quadrupole moment Q (Stone, IAEA, INDC(NDS)-0833, 2021). A site's number counts its element's sites in the structure's order.", "Spin–orbit coupling is left out, which can move the gradients at and beside Sb. In our tests it moved some heavy elements' by next to nothing, and Bi's in Bi₂Se₃ by over half.", "Our tests had no ²H.", "The remaining notes are on the crystal's structure and ground state.", "The gap in r²SCAN+rVV10 is typically 20 to 30% too narrow, by our tests."], "caution": "Some of these results are doubtful; see the notes after them.", "structure": {"cell": {"a": 7.315, "b": 4.475, "c": 10.129, "beta": 108.95}, "sites": [["Rb", "2e", 0.1963, 0.25, 0.4029], ["Rb", "2e", 0.2147, 0.25, 0.9585], ["Zn", "2e", 0.5479, 0.25, 0.7622], ["Sb", "2e", 0.645, 0.25, 0.2846], ["H", "2e", 0.7902, 0.25, 0.8267]], "relaxed_in": "r²SCAN+rVV10", "starting_structure": "a calculated one from the Alexandria database"}, "values": {"sites": {"Rb1": {"Vzz_1e21_V_per_m2": -2.72, "asymmetry": 0.94, "isotope": "87Rb", "quadrupole_coupling_size_MHz": 8.78, "highest_NQR_line_MHz": 4.99}, "Rb2": {"Vzz_1e21_V_per_m2": -2.74, "asymmetry": 0.08, "isotope": "87Rb", "quadrupole_coupling_size_MHz": 8.86, "highest_NQR_line_MHz": 4.43}, "Zn": {"Vzz_1e21_V_per_m2": 14.7, "asymmetry": 0.01, "isotope": "67Zn", "quadrupole_coupling_size_MHz": 43.2, "highest_NQR_line_MHz": 13.0}, "Sb": {"Vzz_1e21_V_per_m2": 11.6, "asymmetry": 0.35, "Vzz_axis": "along b", "isotope": "121Sb", "quadrupole_coupling_size_MHz": 153, "highest_NQR_line_MHz": 44.8}, "H": {"Vzz_1e21_V_per_m2": 0.62, "asymmetry": 0.08, "isotope": "2H", "quadrupole_coupling_size_MHz": 0.043, "highest_NQR_line_MHz": 0.033}}}, "ground_state": {"method": "r²SCAN+rVV10", "program": "dft", "energy_above_hull_meV_per_atom": 26, "magnetic_order": "none"}, "notes_on_the_results": {"notes": ["By Löwdin's projections, Sb's p orbital along the axis of Vzz holds 1.44 electrons, and the two across it 1.62 each on average. These counts move charge from anions to cations, so they compare only between sites with like neighbours, and to about 0.03 electron. In our tests an imbalance of under 0.2 electron followed the gradient poorly.", "Where the asymmetry is near 1, Vzz's sign and axis say little."]}, "run_times": {"this_property": ["r²SCAN+rVV10 single point with electric field gradients (10 atoms, 120 k-points): 39 s on 4 vCPUs (Intel Xeon).", "r²SCAN+rVV10 single point (10 atoms, 120 k-points): 36 s on 4 vCPUs (Intel Xeon).", "Together these used 5.0 vCPU-minutes."]}}